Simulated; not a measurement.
{"formula": "MgHg4Se5", "space_group": "I-4m2", "property": "point defect", "of": {"defect": "Se vacancy", "site": ["Se", "2c", 0, 0.5, 0.25]}, "method": {"name": "HSE06 supercell at one k-point, with the atoms held where r²SCAN+rVV10 left them after a search in PBEsol, and corrected for its size", "program": "VASP 6.6.1, with our DFT code for the band gap and the permittivities, and pydefect 0.10.1 for the correction", "known_error": "Seven anion vacancies' levels were 0.5 eV from measured ones on average; those tests had no host whose gap r²SCAN closes."}, "notes": ["A shallow level's depth isn't the hybrid's own, since the model takes its mass and permittivity from the study in r²SCAN."], "caution": "Some of these results are doubtful; see the notes after them.", "values": {"host_band_gap_eV": 0.42, "stable_charges": [2, 1, 0], "transition_levels": [{"charges": "+2/+1", "above_valence_band_eV": 0.42, "below_conduction_band_eV": 0.0, "kind": "shallow donor"}, {"charges": "+1/0", "above_valence_band_eV": 0.42, "below_conduction_band_eV": 0.0, "kind": "shallow donor"}]}, "structure": {"cell": {"a": 4.322, "c": 30.379}, "sites": [["Mg", "2a", 0, 0, 0], ["Hg", "4e", 0, 0, 0.199], ["Hg", "4e", 0, 0, 0.403], ["Se", "2c", 0, 0.5, 0.25], ["Se", "4f", 0, 0.5, 0.0457], ["Se", "4f", 0, 0.5, 0.6481]], "relaxed_in": "r²SCAN+rVV10", "starting_structure": "a calculated one, made by putting other elements into a structure from the Materials Project or the Crystallography Open Database and relaxing it with the learned potential PET-OMat"}, "ground_state": {"method": "r²SCAN+rVV10", "program": "our DFT code", "energy_above_hull_meV_per_atom": 31, "magnetic_order": "none"}, "notes_on_the_results": {"notes": ["Charges from +2 to −2 were calculated, in a supercell of 50 atoms whose images lie 9.7 Å apart. There, at one mean-value k-point, away from Γ, VASP relaxed 17 defect structures with PBEsol, and then, with r²SCAN+rVV10, the best at each charge that the defect held. A relaxation stops, often at its first step in the second functional, once it is predicted to gain under 4 meV more in the first or 8 meV in the second, and that gain is counted. One that runs out of steps may have up to 50 meV left. The size correction (after Kumagai and Oba) uses a static permittivity taken as 18 to 23 by axis. In our DFT code's perturbation theory with r²SCAN a polar vibration is too near zero in frequency to fix the permittivity, and that vibration is taken as real and very soft. That functional gives this crystal next to no gap, so the permittivity is a rough one, from a coarse k-mesh that avoids the points of high symmetry. Of three sites it is on the one that is lowest at a charge of +2, by 0.08 and 0.75 eV in PBEsol. Its other charges were started only there, and on another site its levels may differ.", "VASP then ran HSE06 on three of the defect's structures and on the perfect cell, with the atoms held. Those are the states that were stable in r²SCAN or might become so, and the hybrid hasn't tested any other charge. The valence-band top is the perfect cell's highest level, moved by r²SCAN's step from its k-point to the true top, and the gap of 0.4 eV is HSE06's by our DFT code. Spin–orbit coupling is left out, and may narrow that gap by up to a few tenths of an eV.", "As the Fermi level rises through the gap, the defect's charge goes from +2 to +1, then 0. (+2/+1) is shallow: no deeper state of its electron was found, and a hydrogen-like model with a calculated band mass of 0.064 free-electron masses binds it by under 0.01 eV. (+1/0) is shallow: no deeper state of its electron was found, and a hydrogen-like model with a calculated band mass of 0.064 free-electron masses binds it by under 0.01 eV. No negative state was found to be stable in the gap.", "Counting from the valence-band top, the study from r²SCAN+rVV10's energies, in the same gap, has (+2/+1) shallow, under 0.01 eV from the conduction-band bottom by a hydrogen-like model; (+1/0) shallow, under 0.01 eV from the conduction-band bottom by a hydrogen-like model.", "At a charge of +2, its 4 nearest Hg (at first 2.66 Å away) move about 0.65 Å outwards.", "With so narrow a gap in r²SCAN the bands are far from parabolic, so the band mass is rough, and so is a shallow level's depth.", "In r²SCAN+rVV10 the crystal's bands meet or nearly do, so its step to the valence-band top is rough.", "The remaining notes are on the crystal's structure and ground state.", "The ground state's bands, in r²SCAN+rVV10, touch or overlap only slightly, and that functional can close a real gap."]}, "run_times": {"this_property": ["Our DFT code, r²SCAN single point, 2 runs (10 atoms): 13 s (49 k-points) and 38 s (324 k-points) on 4 vCPUs (AMD EPYC).", "Our DFT code, r²SCAN single point with band energies, 2 runs (10 atoms, 243 k-points): 18 s (bands at 91 k-points) and 26 s (bands at 292 k-points) on 16 vCPUs (AMD EPYC).", "Our DFT code, r²SCAN single point with band energies, 2 runs (10 atoms): 19 s (81 k-points, bands at 4 k-points) and 25 s (243 k-points, bands at 3 k-points) on 4 vCPUs (AMD EPYC).", "Our DFT code, HSE06 single point (10 atoms, 49 k-points): 40 s on 16 vCPUs (AMD EPYC).", "Our DFT code, HSE06 single point with band energies (10 atoms, 49 k-points, bands at 3 k-points): 1.8 min on 16 vCPUs (AMD EPYC).", "Our DFT code, r²SCAN DFPT permittivity and Born charges with their ground state (10 atoms, 25 k-points): 8.5 min on 4 vCPUs (AMD EPYC).", "Our DFT code, r²SCAN DFPT Γ-point phonons with their ground state (10 atoms, 25 k-points): 44 min on 4 vCPUs (AMD EPYC).", "pydefect, finite-size charge corrections, 19 runs: 2 to 3 s each on 4 vCPUs, summing to 45 s.", "Its runs, timed or not, include those on the perfect crystal, and the semilocal search for the defect's structures."]}}